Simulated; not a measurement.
{"formula": "WO3", "space_group": "P2_1/c", "property": "point defect", "of": {"defect": "interstitial O"}, "method": {"name": "HSE06 supercell at one k-point, with the atoms relaxed from where r²SCAN left them after a search in PBEsol, and corrected for its size, with r²SCAN's changes of energy in a larger supercell of 160 atoms", "program": "VASP 6.6.1, with our DFT code for the band gap and the permittivities, and pydefect 0.10.1 for the correction", "known_error": "This sort of defect wasn't checked systematically, but donors' levels deeper than 0.1 eV were 0.3 eV from measured ones on average, and anion vacancies' 0.5 eV; those tests had no larger supercell and no relaxation in the hybrid."}, "notes": ["Charges from +2 to −2 were calculated, in a supercell of 64 atoms whose images lie 10.4 Å apart. There, at one mean-value k-point, away from Γ, VASP relaxed 31 defect structures with PBEsol, and then, with r²SCAN, the best at each charge that the defect held. A relaxation stops, often at its first step in the second functional, once it is predicted to gain under 4 meV more in the first or 8 meV in the second, and that gain is counted. One that runs out of steps may have up to 50 meV left. The size correction (after Kumagai and Oba) uses a static permittivity of 10 to 60 by axis.", "Each charge's spin was chosen in PBEsol, at a k-point that splits degenerate levels, so a higher one may be the true one. Only its likeliest places were calculated, so a lower one may have been missed. Only the nearest neighbours are listed, so longer bonds may be left out.", "The remaining notes are on the crystal's structure and ground state.", "The gap in r²SCAN is typically 20 to 30% too narrow, by our tests."], "caution": "Some of these results are doubtful; see the notes after them.", "structure": {"cell": {"a": 5.285, "b": 5.193, "c": 7.742, "beta": 91.37}, "sites": [["W", "4e", 0.2458, 0.2351, 0.2139], ["O", "4e", 0.0395, 0.5372, 0.2827], ["O", "4e", 0.2482, 0.1849, 0.4941], ["O", "4e", 0.4687, 0.5315, 0.7173]], "relaxed_in": "r²SCAN", "starting_structure": "a calculated one from the Materials Project"}, "values": {"host_band_gap_eV": 3.08, "stable_charges": [2, 0, -1, -2], "further_charges_may_be_stable": true, "transition_levels": [{"charges": "+2/0", "above_valence_band_eV": 1.53, "below_conduction_band_eV": 1.54}, {"charges": "0/-1", "above_valence_band_eV": 2.58, "below_conduction_band_eV": 0.5}, {"charges": "-1/-2", "above_valence_band_eV": 2.64, "below_conduction_band_eV": 0.43}]}, "ground_state": {"method": "r²SCAN", "program": "our DFT code", "energy_above_hull_meV_per_atom": 0, "magnetic_order": "none"}, "notes_on_the_results": {"notes": ["VASP then relaxed the perfect cell and six of the defect's structures in HSE06, on the same lattice. The perfect cell's atoms moved by up to 0.06 Å, which gained 0.16 eV, and the defect's structures were given the same moves beforehand. The valence-band top is the perfect cell's highest level, moved by r²SCAN's step from its k-point to the true top. The gap of 3.08 eV is HSE06's by our DFT code on r²SCAN's structure, less the 0.01 eV by which relaxing narrowed it at the cell's k-point. These values leave out spin–orbit coupling, which narrows the ground state's gap by 0.02 eV.", "With r²SCAN, VASP also relaxed the states that are stable or nearly so in a larger supercell, of 160 atoms whose images lie 13.9 Å apart, and corrected them likewise. That changed their energies by −0.07 eV at +2, −0.02 eV at +1, −0.02 eV at 0, −0.18 eV at −1 and +0.01 eV at −2. HSE06 wasn't run in that cell, and its energies at those charges are given the same changes.", "As the Fermi level rises through the gap, the defect's charge goes from +2 to 0, then −1, then −2. (+2/0) lies 1.53 eV above the valence-band top and 1.54 eV below the conduction-band bottom. It takes more than one electron at once, but there the charge +1 lies 0.02 eV higher, so near that a negative U isn't shown. (0/−1) lies 2.58 eV above the valence-band top and 0.50 eV below the conduction-band bottom. (−1/−2) lies 2.64 eV above the valence-band top and 0.43 eV below the conduction-band bottom.", "Counting from the valence-band top, the study from r²SCAN's energies, in HSE06's gap of 3.09 eV on r²SCAN's structure, has (+2/+1) at 1.45 eV; (+1/0) at 1.51 eV; (0/−2) at 2.57 eV.", "At a charge of −2, it has 1 W at 1.70 Å, and one O atom has moved 0.8 Å away from it. At a charge of −1, with one unpaired electron and 84% of the atoms' spin on eight W, it has 1 O at 1.42 Å. At a charge of 0, it has 1 O at 1.44 Å. At a charge of +2, it has 2 O at 1.40 to 1.44 Å.", "The defect's own relaxation in HSE06 gained 0.13 eV at +2, 0.07 eV at +1, 0.08 eV at 0, 0.07 eV at −1 and 0.07 eV at −2.", "The following capture's numbers are only for information, and aren't settled, since one of its two states isn't counted as stable. At a charge of +1 the defect can capture a hole from the valence-band top, which frees 1.55 eV. The atoms then rearrange, by 14.1 amu^½ Å in mass-weighted distance, and give 2.41 eV to phonons, which is more than that, so it gives off no light. Of that relaxation, 0.38 eV is the correction for the cell's size, mostly for the ions' polarisation beyond it. The motion and its forces are only those within the cell. An atom moves by 1.5 Å or more, so that distance is too long if a like site lies nearer. By the forces that set off that motion, the phonons' mean energy is 26 meV, and so the Huang–Rhys factor is 94. The two states' parabolas cross 0.08 eV up, which is the classical barrier to capture without light. Any error in HSE06's gap passes into these energies. This capture is at the level (+2/+1), 1.55 eV above the valence-band top and 1.52 eV below the conduction-band bottom. That isn't among the levels above, since the state at a charge of +1 misses being stable by 0.02 eV where it comes nearest. In that state, with one unpaired electron and 88% of the atoms' spin on two O, it has 1 O at 1.31 Å.", "The charge −1 is stable by only 0.03 eV, which is within this method's error, so it may not be stable at all. In such a compound of W, HSE06's gap may be too wide as well as too narrow, and the levels' depths err with it."]}, "run_times": {"this_property": ["Our DFT code, r²SCAN single point (16 atoms, 48 k-points): 5 s on 4 vCPUs (AMD EPYC).", "Our DFT code, HSE06 single point with band energies (16 atoms, 48 k-points, bands at 4 k-points): 72 s on 16 vCPUs (Intel Xeon).", "Our DFT code, r²SCAN single point with band energies (16 atoms, 96 k-points, bands at 4 k-points): 7 s on 4 vCPUs (AMD EPYC).", "Our DFT code, r²SCAN DFPT Γ-point phonons, permittivity and Born charges with their ground state (16 atoms, 72 k-points, further k-points of its own for the field's response): 84 s on 16 vCPUs (Intel Xeon).", "pydefect, finite-size charge corrections, 48 runs: 1 to 3 s each on 4 vCPUs, summing to 1.7 min.", "Its runs, timed or not, include those on the perfect crystal, and the semilocal search for the defect's structures."]}}